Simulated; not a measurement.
{"formula": "CaRh3Ga2", "space_group": "P6/mmm", "property": "orbital make-up of the electronic states", "method": {"name": "r²SCAN, with Löwdin's projections of the states", "program": "our DFT code", "known_error": "In our tests on 61 crystals, our DFT code and VASP agreed within 0.05 eV on a centre and 1 point on a share nine times in ten, but another choice of orbitals often changes a share by 10 to 60% of itself, and typically moves a centre by 0.1 eV, or by 0.3 for an early metal's d and 0.7 for a metal's p."}, "notes": ["Our DFT code projects the states on free atoms' orbitals, made orthogonal by Löwdin's method, and our own script averages over energy, so counts and shares are approximate.", "A shell's centre is the mean energy of the middle 80% of its filled states, over all its element's atoms, and its marks are the means around their 10% and 90% points. Its count includes its share of the bonds, so a formally empty shell has one too.", "Energies are from the Fermi level, and states are counted down to −12 eV, or −17 for Ga 4s and Ga 4p. A shell may have gaps between its marks, so its centre is a mean and needn't be a level. Weight in a distant band can pull a mark far out, and the centre too.", "Densities of states are of both spins, and are converged to about 5%, except beside narrow peaks and in dips. Those at the Fermi level are averaged over about 0.1 eV, so beside a steep edge they take in its tail.", "The rest of the states lies in shells that aren't named, such as most elements' outer s, or in no orbital, as between the atoms. Most metals' empty p shells aren't projected on, so their neighbours' counts and shares take in part of that weight.", "The empty d shell of Ca is projected on for the shares, and not for the counts.", "The d shell of Ca is wide enough to take in part of the neighbours' states, so its weight at the Fermi level can be too high."], "structure": {"cell": {"a": 5.587, "c": 3.791}, "sites": [["Ca", "1a", 0, 0, 0], ["Rh", "3g", 0.5, 0, 0.5], ["Ga", "2c", "1/3", "2/3", 0]], "relaxed_in": "r²SCAN", "starting_structure": "a calculated one from the Open Quantum Materials Database"}, "values": {"filled_shells": {"Rh 4d": {"electrons_per_atom": 8.5, "centre_eV": -2.14, "lower_mark_eV": -4.2, "upper_mark_eV": -0.7}, "Ga 4s": {"electrons_per_atom": 1.2, "centre_eV": -6.88, "lower_mark_eV": -8.6, "upper_mark_eV": -2.5}, "Ga 4p": {"electrons_per_atom": 2.1, "centre_eV": -3.23, "lower_mark_eV": -5.8, "upper_mark_eV": -0.9}}, "states_at_the_fermi_level_per_eV_per_atom": 0.5, "mean_states_per_eV_per_atom_in_ranges_from_the_fermi_level": {"−1.5 to 0 eV": 1.14, "−0.3 to 0 eV": 0.54, "0 to 0.3 eV": 0.46, "0 to 1.5 eV": 0.34}, "shares_at_the_fermi_level_percent": {"Rh 4d": 63, "Ga 4p": 20, "Ca 3d": 5, "Ga 4s": 3, "the rest": 8}, "states_at_the_fermi_level_per_eV_per_atom_of_its_element": {"Ca 3d": 0.16, "Rh 4d": 0.64, "Ga 4s": 0.052, "Ga 4p": 0.3}}, "ground_state": {"method": "r²SCAN", "program": "our DFT code", "energy_above_hull_meV_per_atom": 3, "magnetic_order": "none"}, "notes_on_the_results": {"notes": ["Within 1.5 eV of the Fermi level the density of states, per eV and atom and averaged over about 0.1 eV, is highest (1.81) at −0.90 eV. Within 1.5 eV of the Fermi level it is lowest (0.17) at +1.30 eV."]}, "run_times": {"this_property": ["Our DFT code, r²SCAN single point with density of states, 2 runs (6 atoms, 576 k-points, 3,332-point k-mesh for the density of states): 23 to 28 s each on 4 vCPUs (AMD EPYC).", "Of these, the runs added for the analysis of the shells (methods run: r²SCAN) used 1.9 vCPU-minutes.", "Of these, the runs added for the analysis of the Fermi level (methods run: r²SCAN) used 92 vCPU-seconds.", "A calculation may also rest on runs that weren't added for it."]}}